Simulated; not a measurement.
{"formula": "Fe5Si3", "space_group": "I4/mcm", "property": "orbital make-up of the electronic states", "method": {"name": "r²SCAN, with Löwdin's projections of the states", "program": "our DFT code", "known_error": "In our tests on 61 crystals, our DFT code and VASP agreed within 0.05 eV on a centre and 1 point on a share nine times in ten, but another choice of orbitals often changes a share by 10 to 60% of itself, and typically moves a centre by 0.1 eV, or by 0.3 for an early metal's d and 0.7 for a metal's p."}, "notes": ["Our DFT code projects the states on free atoms' orbitals, made orthogonal by Löwdin's method, and our own script averages over energy, so counts and shares are approximate.", "A shell's centre is the mean energy of the middle 80% of its filled states, over all its element's atoms, and its marks are the means around their 10% and 90% points. Its count includes its share of the bonds, so a formally empty shell has one too.", "Energies are from the Fermi level, and states are counted down to −12 eV, or −17 for Si 3p. A shell may have gaps between its marks, so its centre is a mean and needn't be a level. Weight in a distant band can pull a mark far out, and the centre too.", "Densities of states are of both spins, and are converged to about 5%, except beside narrow peaks and in dips. Those at the Fermi level are averaged over about 0.1 eV, so beside a steep edge they take in its tail.", "The rest of the states lies in shells that aren't named, such as most elements' outer s, or in no orbital, as between the atoms. Most metals' empty p shells aren't projected on, so their neighbours' counts and shares take in part of that weight.", "The remaining notes are on the crystal's structure and ground state.", "r²SCAN puts the magnetic metals Cr, Fe and Co too low in energy beside many of their compounds, so one that has been made can seem unstable, most of all where that element is among its competing phases.", "r²SCAN can give a metal moments that are too large, or that the real one lacks, and can choose the wrong order."], "structure": {"cell": {"a": 8.871, "c": 4.603}, "sites": [["Fe", "4b", 0, 0.5, 0.25], ["Fe", "16k", 0.0753, 0.2216, 0], ["Si", "4a", 0, 0, 0.25], ["Si", "8h", 0.1651, 0.6651, 0]], "relaxed_in": "r²SCAN", "starting_structure": "a calculated one from the Alexandria database"}, "values": {"filled_shells": {"Fe 3d": {"electrons_per_atom": 6.9, "centre_eV": -2.65, "lower_mark_eV": -5.0, "upper_mark_eV": -0.7}, "Si 3p": {"electrons_per_atom": 3.1, "centre_eV": -4.8, "lower_mark_eV": -8.5, "upper_mark_eV": -1.9}}, "states_at_the_fermi_level_per_eV_per_atom": 0.37, "mean_states_per_eV_per_atom_in_ranges_from_the_fermi_level": {"−1.5 to 0 eV": 0.75, "−0.3 to 0 eV": 0.64, "0 to 0.3 eV": 0.36, "0 to 1.5 eV": 0.61}, "shares_at_the_fermi_level_percent": {"Fe 3d": 85, "Si 3p": 8, "the rest": 7}, "states_at_the_fermi_level_per_eV_per_atom_of_its_element": {"Fe 3d": 0.51, "Si 3p": 0.078}}, "ground_state": {"method": "r²SCAN", "program": "our DFT code", "energy_above_hull_meV_per_atom": 9, "magnetic_order": "antiferromagnetic"}, "notes_on_the_results": {"notes": ["Within 1.5 eV of the Fermi level the density of states, per eV and atom and averaged over about 0.1 eV, is highest (1.11) at the lower end of that range. Within 1.5 eV of the Fermi level it is lowest (0.35) at +0.35 eV."]}, "run_times": {"this_property": ["Our DFT code, r²SCAN single point with density of states (32 atoms, 192 k-points, 1,350-point k-mesh for the density of states, spin-polarised): 3.5 min on 16 vCPUs (Intel Xeon)."]}}